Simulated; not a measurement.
{"formula": "MgCdTe2", "space_group": "R3m", "property": "doping limits", "method": {"name": "r²SCAN+rVV10 supercells of the charged native defects, at one k-point, corrected for their size, and set against HSE06's band edges", "program": "VASP 6.6.1, with our DFT code for the band edges and the permittivity, and pydefect 0.10.1 for the correction", "known_error": "Where two crystals' limits differed by 0.75 eV or more, the one with the lower value had reached the higher measured carrier density in 26 of 26 p-type pairs, mostly against three oxides, and 36 of 47 n-type ones, and in wide gaps the limits can be too hopeful by 0.7 eV or more."}, "notes": ["The limits are from vacancies of Mg, Cd and Te; interstitial Mg, Cd and Te; the antisites Te on Mg, Te on Cd, Mg on Te and Cd on Te. Net charges are in brackets, with any spin. With its electrons paired, each is taken at its usual charges, or, if it has none, at growing charges of both signs, up to one that is too great for it, and beyond 4 only as far as its ions' full charges lead. Unpaired electrons are tried where one of those states has a level for them. A listed state needn't be the defect's stable one anywhere in the gap, and at a high charge may include carriers that the host traps beside it. The supercell has 48 atoms, and its images lie 12.1 Å apart. There, at one mean-value k-point, away from Γ, VASP relaxed 68 defect structures with PBEsol, and then, with r²SCAN+rVV10, each defect's best at each charge that it held. A relaxation stops, often at its first step in the second functional, once it is predicted to gain under 4 meV more in the first or 8 meV in the second, and that gain is counted. One that runs out of steps may have up to 50 meV left. The size correction (after Kumagai and Oba) uses a static permittivity of 8.6 to 8.7 by axis.", "A limit is the Fermi level at which the first of these native defects costs nothing, and says nothing of whether a dopant dissolves or is shallow.", "The remaining notes are on the crystal's structure and ground state.", "The gap in r²SCAN+rVV10 is typically 20 to 30% too narrow, by our tests.", "With spin–orbit coupling a gap in r²SCAN+rVV10 is usually too narrow, so it needn't be nearer the real one than the gap without."], "caution": "Some of these results are doubtful; see the notes after them.", "structure": {"cell": {"a": 4.585, "c": 22.399}, "sites": [["Mg", "3a", 0, 0, 0], ["Cd", "3a", 0, 0, 0.4986], ["Te", "3a", 0, 0, 0.3725], ["Te", "3a", 0, 0, 0.8755]], "relaxed_in": "r²SCAN+rVV10", "starting_structure": "a calculated one from the Alexandria database"}, "values": {"host_band_gap_eV": 2.22, "p_type_limit_above_valence_band_eV": 0.06, "n_type_limit_below_conduction_band_eV": -0.05, "growth_for_these_limits": "the best for each doping"}, "ground_state": {"method": "r²SCAN+rVV10", "program": "our DFT code", "energy_above_hull_meV_per_atom": 2, "magnetic_order": "none"}, "notes_on_the_results": {"notes": ["Aligned by the mean electrostatic potential, HSE06's valence-band top lies 0.25 eV below r²SCAN+rVV10's, and its conduction-band bottom 0.13 eV above r²SCAN+rVV10's, whose gap is 1.84 eV with the supercell's settings. These values leave out spin–orbit coupling, which narrows the ground state's gap by 0.26 eV. The chemical potentials are bounded by the crystal's competing phases, calculated in our DFT code with r²SCAN+rVV10 at 0 K. Any lower form of its own formula is ignored. These energies put the crystal 2 meV per atom above its competing phases of other formulas, which is within the functional's error, so it is taken as level with them, which narrows the chemical potentials' range or fixes them.", "p-type limit: 0.06 eV, counted from the valence-band top into the gap. With the Fermi level there, interstitial Mg (2+) costs nothing. By HSE06's edges that is too near the edge to tell whether p-type doping is hindered. This is with chemical potentials, counted from the elements at 0 K, of −1.97 eV for Mg, −0.95 eV for Cd and −0.09 eV for Te, in equilibrium with solid CdTe from the Materials Project, solid MgTe from the Materials Project and solid MgTe₂ from the Materials Project.", "In that growth, with the Fermi level at the valence-band top, the formation energies, in the order in which the donors would pin it, are −0.12 eV for interstitial Mg (2+), 0.04 eV for interstitial Cd (2+), 0.84 eV for Te on Cd (2+), 0.92 eV for Te on Mg (2+), 0.97 eV for the Te vacancy (2+), 3.00 eV for Cd on Te (4+), 3.06 eV for Mg on Te (4+), 2.85 eV for Cd on Te (3+, spin 1/2), 3.11 eV for Mg on Te (3+, spin 1/2), 2.18 eV for Cd on Te (2+), 1.10 eV for Te on Mg (+, spin 1/2), 1.13 eV for Te on Cd (+, spin 1/2), 3.09 eV for Mg on Te (2+), 1.60 eV for interstitial Cd (+, spin 1/2), 3.14 eV for Cd on Te (+, spin 1/2) and 4.02 eV for Mg on Te (+, spin 1/2). Where a defect costs more at a greater charge, by these energies it never takes that charge with the Fermi level in the gap. Interstitial Mg (2+) has 4 Te at 2.80 Å and 3 Cd at 3.34 Å.", "n-type limit: −0.05 eV, counted from the conduction-band bottom into the gap, and so inside the band. Only with the Fermi level there would the Mg vacancy (2−) and the Cd vacancy (2−) cost nothing. By HSE06's edges that is too near the edge to tell whether n-type doping is hindered. This is with chemical potentials, counted from the elements at 0 K, of −1.03 eV for Mg, 0.00 eV for Cd and −1.03 eV for Te, in equilibrium with elemental Cd, solid CdTe from the Materials Project and solid MgTe from the Materials Project.", "In that growth, with the Fermi level at the conduction-band bottom, the formation energies, in the order in which the acceptors would pin it, are 0.11 eV for the Mg vacancy (2−), 0.11 eV for the Cd vacancy (2−), 2.16 eV for the Te vacancy (3−, spin 1/2), 1.51 eV for the Te vacancy (2−), 3.62 eV for Cd on Te (4−), 2.89 eV for Cd on Te (3−, spin 1/2), 4.46 eV for Mg on Te (4−), 2.24 eV for Cd on Te (2−), 3.53 eV for Mg on Te (3−, spin 1/2), 3.07 eV for Mg on Te (2−), 1.67 eV for the Te vacancy (−, spin 1/2), 1.68 eV for the Cd vacancy (−, spin 1/2), 1.68 eV for the Mg vacancy (−, spin 1/2), 3.44 eV for interstitial Te (2−), 2.32 eV for Cd on Te (−, spin 1/2), 3.09 eV for interstitial Te (−, spin 1/2) and 3.19 eV for Mg on Te (−, spin 1/2). Where a defect costs more at a greater charge, by these energies it never takes that charge with the Fermi level in the gap. For a lower form of interstitial Te (2−) there is only a rough estimate from PBEsol, by which it would pin the Fermi level later. Around the Mg vacancy (2−), its 4 nearest Te (at first 2.79 Å away) move about 0.2 Å inwards.", "Te on Mg (4+), Te on Mg (3+), Te on Cd (4+) and Te on Cd (3+) are left out, since each doesn't hold that charge here, and takes electrons from the valence band or from distant atoms. Whether a defect holds a charge was tested only in PBEsol or r²SCAN, so a state that is left out might be held with the Fermi level between r²SCAN's band edge and HSE06's. The p-type limit lies beyond r²SCAN's own band edge, so such a state could pin the Fermi level sooner. A hole or an electron in a wide orbital that is made of a band's own states is taken to move with that band's edge from r²SCAN to HSE06. The formation energies above include that change, which is 0.25 eV for the Mg vacancy (−, spin 1/2) and 0.25 eV for the Cd vacancy (−, spin 1/2)."]}, "run_times": {"this_property": ["Our DFT code, r²SCAN single point, 2 runs (4 atoms): 4 s (64 k-points) and 8 s (256 k-points) on 4 vCPUs (AMD EPYC).", "Our DFT code, r²SCAN single point with band energies, 3 runs (4 atoms): from 4 s (196 k-points, bands at 4 k-points) to 11 s (64 k-points, bands at 68 k-points) on 4 vCPUs (AMD EPYC), summing to 20 s.", "Our DFT code, HSE06 single point (4 atoms, 64 k-points): 15 s on 16 vCPUs (AMD EPYC).", "Our DFT code, r²SCAN DFPT Γ-point phonons, permittivity and Born charges with their ground state (4 atoms, 108 k-points, 500-point k-mesh for the density and further k-points of its own for the field's response): 48 s on 4 vCPUs (AMD EPYC).", "pydefect, finite-size charge corrections, 101 runs: 2 to 4 s each on 4 vCPUs, summing to 3.7 min.", "Its runs, timed or not, include those on the perfect crystal, and any on an element, but not those behind its hull of competing phases."]}}